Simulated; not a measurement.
{"formula": "CaB2C2", "space_group": "I4/mcm", "property": "Seebeck coefficient against doping and temperature", "of": {"carriers": "electrons"}, "method": {"name": "Boltzmann equation at a constant relaxation time, on r²SCAN's bands with spin–orbit coupling", "program": "The DFT code and BoltzTraP2 26.3.1", "known_error": "In our tests on 18 doped crystals with gaps under 1 eV in r²SCAN, it missed 76 measured coefficients by 24 μV/K in the median, and nine in ten by under 100."}, "notes": ["BoltzTraP2 interpolated the bands from 434 k-points that symmetry leaves distinct, and misses further points near the edges by about 1 meV.", "Each mass is that of one parabolic band with as many electrons and the same conductivity or Seebeck coefficient. Those are of the electrons alone, and count the undoped crystal's own among them.", "The values without an axis are for grains of all orientations side by side.", "While one sign of carrier conducts, the coefficient depends on how the relaxation time changes with energy, and not on its length. The second set of values has scattering in proportion to the density of states, which in doped crystals missed measurements by more, nearly always falling short, and sometimes had the wrong sign.", "Doping only moves the Fermi level in the static crystal's bands, which is crude at 10²¹ per cm³. Phonon drag and polarons are left out, and whether the crystal can be so doped or so heated isn't calculated."], "caution": "Some of these results are doubtful; see the notes after them.", "values": {"net_doping_per_cm3": [1e+18, 1e+19, 1e+20, 1e+21], "seebeck_coefficient_microvolt_per_K": {"300 K": [-507, -311, -133, -38], "600 K": [-545, -400, -210, -78], "900 K": [-71, -367, -265, -115]}, "seebeck_coefficient_with_scattering_by_density_of_states_microvolt_per_K": {"300 K": [-457, -264, -104, -16], "600 K": [-529, -354, -169, -32], "900 K": [-290, -368, -211, -55]}, "seebeck_coefficient_by_axis_microvolt_per_K": {"a": {"300 K": [-512, -316, -135, -38], "600 K": [-541, -402, -211, -79], "900 K": [-40, -360, -266, -119]}, "c": {"300 K": [-496, -301, -128, -38], "600 K": [-555, -396, -208, -74], "900 K": [-156, -385, -262, -105]}}, "conductivity_over_relaxation_time_1e18_per_ohm_m_s": {"300 K": [0.047, 0.47, 4.8, 54], "600 K": [0.052, 0.49, 5.0, 54], "900 K": [0.31, 0.6, 5.1, 54]}, "conductivity_over_relaxation_time_by_axis_1e18_per_ohm_m_s": {"a": {"300 K": [0.048, 0.48, 5.1, 57], "600 K": [0.055, 0.51, 5.2, 57], "900 K": [0.34, 0.63, 5.4, 57]}, "c": {"300 K": [0.046, 0.46, 4.4, 49], "600 K": [0.048, 0.45, 4.5, 48], "900 K": [0.25, 0.53, 4.6, 47]}}, "undoped_seebeck_coefficient_microvolt_per_K": {"600 K": 38, "900 K": 6}, "undoped_seebeck_coefficient_with_scattering_by_density_of_states_microvolt_per_K": {"600 K": -275, "900 K": -249}, "undoped_seebeck_coefficient_by_axis_microvolt_per_K": {"a": {"600 K": 85, "900 K": 38}, "c": {"600 K": -95, "900 K": -85}}, "undoped_conductivity_over_relaxation_time_1e18_per_ohm_m_s": {"600 K": 0.018, "900 K": 0.31}, "undoped_conductivity_over_relaxation_time_by_axis_1e18_per_ohm_m_s": {"a": {"600 K": 0.02, "900 K": 0.34}, "c": {"600 K": 0.014, "900 K": 0.24}}, "undoped_carriers_of_each_sign_per_cm3": {"600 K": 1.9e+17, "900 K": 3.2e+18}, "fermi_level_above_the_conduction_band_bottom_eV": {"300 K": [-0.09, -0.02, 0.06, 0.33], "600 K": [-0.22, -0.1, 0.04, 0.32], "900 K": [-0.28, -0.2, -0.01, 0.3]}, "conductivity_mass_in_electron_masses": {"300 K": [0.6, 0.6, 0.58, 0.52], "600 K": [0.57, 0.57, 0.56, 0.52], "900 K": [0.56, 0.56, 0.55, 0.52]}, "seebeck_mass_in_electron_masses": {"300 K": [1.1, 1.1, 1.1, 1.3], "600 K": [1.1, 1.1, 1.1, 1.3], "900 K": [1.2, 1.2, 1.2, 1.4]}, "highest_power_factor_over_relaxation_time_1e10_W_per_m_K2_s": {"300 K": 8.6, "600 K": 33, "900 K": 71}, "doping_at_that_power_factor_per_cm3": {"300 K": 1e+20, "600 K": 1e+21, "900 K": 1e+21}, "seebeck_coefficient_at_that_power_factor_microvolt_per_K": {"300 K": -128, "600 K": -78, "900 K": -115}, "with_a_coefficient_of_at_least_100_microvolt_per_K": {"highest_power_factor_over_relaxation_time_1e10_W_per_m_K2_s": {"600 K": 29}, "doping_at_that_power_factor_per_cm3": {"600 K": 5e+20}, "seebeck_coefficient_at_that_power_factor_microvolt_per_K": {"600 K": -101}}, "gap_of_these_bands_eV": 0.67}, "structure": {"cell": {"a": 5.346, "c": 7.391}, "sites": [["Ca", "4a", 0, 0, 0.25], ["B", "8h", 0.1385, 0.6385, 0], ["C", "8h", 0.3404, 0.8404, 0]], "relaxed_in": "r²SCAN", "starting_structure": "a calculated one from the Materials Project"}, "ground_state": {"method": "r²SCAN", "program": "dft", "energy_above_hull_meV_per_atom": 0, "magnetic_order": "none"}, "notes_on_the_results": {"notes": ["The undoped crystal's own electrons and holes change the coefficient by 10 μV/K or more up to 10¹⁸ per cm³ at 600 K and up to 10¹⁹ at 900 K, and the second set's often at heavier doping and lower temperature too. Those values hang on the gap, and on giving electrons and holes the same relaxation time. r²SCAN usually makes a gap too narrow. HSE06 gives these bands a gap of 0.98 eV.", "The bands have a gap of 0.67 eV, against a gap of 0.67 eV without spin–orbit coupling.", "Within 0.3 eV of their bottom, the conduction bands have minima at a point near k = (0, 0, 0.81) (2 valleys). Here k is in the reciprocal axes of the conventional cell. Valleys with a barrier of under 15 meV between them count as one.", "The undoped values hang on the gap, and the coefficient above all on the assumption that electrons and holes have the same relaxation time. At 600 and 900 K the two sets disagree even in its sign, so the bands alone don't settle it. At 300 K the gap is too wide for the sums to give them.", "The highest power factor is sought among the dopings of 10¹⁷ to 10²¹ per cm³ that give the coefficient the carriers' own sign, and leave the Fermi level within 0.5 eV of the gap. At 600 and 900 K it is still rising at one of those limits. At 600 K its coefficient is under 100 μV/K in size, so the carriers' own conduction of heat would leave a poor thermoelectric.", "The remaining notes are on the crystal's structure and ground state.", "At its size, the gap in r²SCAN is typically 20 to 40% too narrow, by our tests, and can be under half the real one."]}, "run_times": {"this_property": ["r²SCAN+SOC single point with band energies, 3 runs (10 atoms, 192 k-points): from 8 s (bands at 40 k-points) to 19 s (bands at 260 k-points) on 16 vCPUs (AMD EPYC), summing to 44 s.", "BoltzTraP2, band interpolation and Boltzmann transport (10 atoms, 7 bands, 434 irreducible k-points): 9 s on 4 vCPUs (AMD EPYC).", "BoltzTraP2, band interpolation and search for valleys (10 atoms, 7 bands, 434 irreducible k-points): 5 s on 4 vCPUs (AMD EPYC).", "Together these used 13 vCPU-minutes."]}}